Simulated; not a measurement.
{"material": "amorphous SiO₂ on SiGe", "family": "amorphous insulators on silicon, germanium and other cubic channels", "design": {"channel": "SiGe", "host": "Si", "guest": null, "share": 0.4, "nitrogen": 0}, "what": "one periodic stack of amorphous SiO₂ and SiGe(001), with two interfaces", "formula": "Ge44O106Si89", "method": "A stack is periodic, with two abrupt interfaces on SiGe(001), and has no native oxide, interlayer, hydrogen or fixed charge. The insulator has just enough extra anions to take the electrons of the faces' cut bonds. The channel is an unstrained, ordered cell of eight atoms, and not a random alloy. The insulator was melted and quenched between the faces by the learned potential PET-MAD, with every mass set to 25 u, under restraints that keep the channel whole, its back bonds free of anions, the anions apart and the film unpolarised. Then r²SCAN relaxed it for up to about eight steps at one k-point, with the channel's inner planes held, and lined up the two sides by the potentials at their atoms. The insulator's edges are medians over 6 cells of the glass alone, which PET-MAD quenched and r²SCAN relaxed. They are from PBE0 with 1/ε∞ of exact exchange, in one snapshot of PET-MAD's zero-point and 300 K vibrations. The channel's edges are HSE06's at r²SCAN's lattice, with the valence edge raised as spin–orbit coupling raises r²SCAN's. The code is our DFT code, but for the channel's lattice and spin–orbit shift and the glass's ε∞, which are VASP's.", "check_against_measurements": {"summary": "This method failed its check, against internal photoemission from one group on 12 channels and photoemission from seven groups on silicon. Between channels, a change in the insulator's conduction edge over the channel's valence edge was 0.68 eV off (root mean square), where 0.5 was allowed and predicting no change gives 0.70. A change of insulator was 0.69 eV off for electrons, against 0.64, and 0.87 for holes, against 0.92. Without silica, both were about twice as far off as predicting no change. Against internal photoemission, the conduction edges of insulators other than silica lay 0.5 eV too low on silicon, on average, and 0.5 eV too high on germanium. Barriers for holes were 0.7 eV too high on average, and Al₂O₃'s and HfO₂'s on silicon 0.9 to 2.3 eV too high. Nine of the alloy channels weren't compared, SiGe among them. The channel's gap, which the barrier for electrons subtracts, is unchecked, as are the density, the permittivity and the bonds.", "properties": {}}, "caveats": ["The potential feels no long-range field, and it sets where the ions near the interface end up, and so the interface's dipole. Melting eight pairs again in r²SCAN moved their mean barriers by up to 0.7 eV, and the standard errors leave that out.", "A stack has a gap if r²SCAN gives it over 0.3 eV at its one k-point. The others are averaged in, and the mean is unsound if they are the majority.", "By our own rule, a cell is partly crystallised if its cations' strongest Bragg peak is over half a perfect crystal's. Glassy ones have 0.15 to 0.4 of it, and some lie between.", "The hybrid's gaps of these glasses can miss those of real films by about 2 eV either way. Silica's is 9.9 eV against a measured 8.9 (Afanas'ev and Stesmans, 2000)."], "this_stack": {"electron_barrier_ev": 3.875, "hole_barrier_ev": 5.074, "r2scan_gap_at_one_k_point_ev": 1.024}, "mean_of_all_stacks": {"electron_barrier_ev": 3.876, "hole_barrier_ev": 5.073, "percent_with_a_gap": 80.0}, "partly_crystallised": false, "strongest_bragg_peak_of_the_cations": 0.171, "mean_atom_of_the_channel_faces": {"bonds_to_insulator_anions": 1.938, "bonds_to_insulator_cations": 0.0, "bonds_along_the_face": 0.0, "share_with_under_four_bonds": 0.125}, "largest_force_left_ev_angstrom": 0.376, "quench_ps": 13.8, "structure_from_learned_potential": {"lattice_angstrom": [[11.106, 0.0, 0.0], [0.0, 11.106, 0.0], [0.0, 0.0, 33.933]], "sites_fractional": [["Si", 0.9879, 0.9694, 0.4029], ["Ge", 0.2525, 0.2591, 0.4107], ["Si", 0.9717, 0.4762, 0.4158], ["Ge", 0.2889, 0.76, 0.4093], ["Si", 0.4259, 0.9947, 0.4241], ["Ge", 0.7759, 0.2576, 0.4076], ["Si", 0.4759, 0.4518, 0.4129], ["Ge", 0.7599, 0.7839, 0.4053], ["Si", 0.1119, 0.3781, 0.3718], ["Ge", 0.3783, 0.1211, 0.3694], ["Si", 0.1334, 0.8619, 0.3671], ["Ge", 0.3917, 0.609, 0.37], ["Si", 0.6214, 0.3654, 0.3703], ["Ge", 0.8858, 0.1178, 0.3654], ["Si", 0.6062, 0.8891, 0.3689], ["Ge", 0.8753, 0.6214, 0.3721], ["Si", 0.0049, 0.2509, 0.3274], ["Ge", 0.2467, 0.0003, 0.3275], ["Si", 0.002, 0.7423, 0.3284], ["Ge", 0.2445, 0.4995, 0.3297], ["Si", 0.503, 0.2456, 0.328], ["Ge", 0.743, 0.9999, 0.3271], ["Si", 0.5065, 0.7482, 0.3282], ["Ge", 0.7435, 0.5002, 0.3296], ["Si", 0.1223, 0.125, 0.2864], ["Ge", 0.3778, 0.375, 0.2864], ["Si", 0.1223, 0.625, 0.2864], ["Ge", 0.3778, 0.875, 0.2864], ["Si", 0.6223, 0.125, 0.2864], ["Ge", 0.8778, 0.375, 0.2864], ["Si", 0.6223, 0.625, 0.2864], ["Ge", 0.8778, 0.875, 0.2864], ["Si", 0.0027, 0.0, 0.2455], ["Ge", 0.2472, 0.25, 0.2455], ["Si", 0.0027, 0.5, 0.2455], ["Ge", 0.2472, 0.75, 0.2455], ["Si", 0.5027, 0.0, 0.2455], ["Ge", 0.7472, 0.25, 0.2455], ["Si", 0.5027, 0.5, 0.2455], ["Ge", 0.7472, 0.75, 0.2455], ["Si", 0.1223, 0.375, 0.2046], ["Ge", 0.3778, 0.125, 0.2046], ["Si", 0.1223, 0.875, 0.2046], ["Ge", 0.3778, 0.625, 0.2046], ["Si", 0.6223, 0.375, 0.2046], ["Ge", 0.8778, 0.125, 0.2046], ["Si", 0.6223, 0.875, 0.2046], ["Ge", 0.8778, 0.625, 0.2046], ["Si", 0.0027, 0.25, 0.1636], ["Ge", 0.2472, 0.0, 0.1636], ["Si", 0.0027, 0.75, 0.1636], ["Ge", 0.2472, 0.5, 0.1636], ["Si", 0.5027, 0.25, 0.1636], ["Ge", 0.7472, 0.0, 0.1636], ["Si", 0.5027, 0.75, 0.1636], ["Ge", 0.7472, 0.5, 0.1636], ["Si", 0.1223, 0.125, 0.1227], ["Ge", 0.3778, 0.375, 0.1227], ["Si", 0.1223, 0.625, 0.1227], ["Ge", 0.3778, 0.875, 0.1227], ["Si", 0.6223, 0.125, 0.1227], ["Ge", 0.8778, 0.375, 0.1227], ["Si", 0.6223, 0.625, 0.1227], ["Ge", 0.8778, 0.875, 0.1227], ["Si", 0.0041, 0.0023, 0.0817], ["Ge", 0.2474, 0.2522, 0.0793], ["Si", 0.0165, 0.49, 0.0826], ["Ge", 0.2438, 0.7534, 0.0832], ["Si", 0.5039, 0.0009, 0.0824], ["Ge", 0.7387, 0.2584, 0.0807], ["Si", 0.5058, 0.4998, 0.081], ["Ge", 0.7516, 0.7443, 0.0827], ["Si", 0.1284, 0.3758, 0.0337], ["Ge", 0.3975, 0.1428, 0.0415], ["Si", 0.1253, 0.8801, 0.041], ["Ge", 0.3835, 0.6372, 0.0446], ["Si", 0.6116, 0.3763, 0.0352], ["Ge", 0.8888, 0.1416, 0.0429], ["Si", 0.6175, 0.8625, 0.0433], ["Ge", 0.9018, 0.6279, 0.0476], ["Si", 0.9647, 0.2871, 0.9951], ["Ge", 0.2701, 0.0028, 0.0064], ["Si", 0.0362, 0.7265, 0.0026], ["Ge", 0.2569, 0.5318, 0.9982], ["Si", 0.5345, 0.1982, 0.9837], ["Ge", 0.7471, 0.0032, 0.0135], ["Si", 0.467, 0.7812, 0.0], ["Ge", 0.7727, 0.5076, 0.0077], ["Si", 0.4647, 0.5905, 0.9348], ["Si", 0.3044, 0.9502, 0.7963], ["O", 0.8751, 0.5518, 0.6588], ["O", 0.5816, 0.2789, 0.8089], ["O", 0.7577, 0.6273, 0.9716], ["O", 0.215, 0.5022, 0.7285], ["O", 0.7644, 0.3906, 0.7092], ["Si", 0.1715, 0.7376, 0.8155], ["O", 0.5992, 0.2165, 0.5932], ["O", 0.0665, 0.7521, 0.4898], ["O", 0.2029, 0.9349, 0.6896], ["O", 0.7741, 0.8294, 0.706], ["Si", 0.6437, 0.0948, 0.4774], ["O", 0.4331, 0.1358, 0.9547], ["O", 0.7216, 0.1845, 0.4504], ["Si", 0.141, 0.8772, 0.7285], ["Si", 0.5555, 0.829, 0.7895], ["O", 0.9396, 0.7777, 0.6498], ["O", 0.5762, 0.9839, 0.9225], ["Si", 0.6756, 0.4741, 0.5918], ["Si", 0.5338, 0.4976, 0.5022], ["Si", 0.7686, 0.6291, 0.5347], ["O", 0.8532, 0.6897, 0.8248], ["O", 0.4314, 0.5976, 0.5129], ["O", 0.0586, 0.0922, 0.6442], ["Si", 0.9194, 0.1203, 0.6541], ["Si", 0.1703, 0.8341, 0.5106], ["O", 0.1688, 0.8033, 0.5575], ["O", 0.9038, 0.9185, 0.8223], ["O", 0.4526, 0.6252, 0.8885], ["O", 0.2008, 0.2026, 0.5966], ["Si", 0.7654, 0.2456, 0.7091], ["Si", 0.8968, 0.8706, 0.6842], ["Si", 0.1312, 0.5358, 0.576], ["O", 0.9372, 0.242, 0.8798], ["O", 0.8742, 0.3732, 0.4279], ["O", 0.2771, 0.5969, 0.5864], ["O", 0.8058, 0.3287, 0.8206], ["Si", 0.9626, 0.7848, 0.822], ["O", 0.4056, 0.6066, 0.651], ["Si", 0.7184, 0.9616, 0.915], ["O", 0.9987, 0.8877, 0.7183], ["O", 0.8947, 0.595, 0.5145], ["O", 0.3438, 0.5272, 0.953], ["O", 0.0521, 0.0379, 0.4393], ["Si", 0.8492, 0.3511, 0.8657], ["Si", 0.2674, 0.6268, 0.7456], ["O", 0.0721, 0.7325, 0.852], ["O", 0.519, 0.0554, 0.4549], ["O", 0.7122, 0.9694, 0.4871], ["O", 0.3003, 0.0064, 0.6292], ["O", 0.5206, 0.3607, 0.8811], ["O", 0.9848, 0.4647, 0.7205], ["Si", 0.4895, 0.3609, 0.8345], ["Si", 0.4567, 0.6899, 0.6865], ["O", 0.7512, 0.8576, 0.947], ["O", 0.3495, 0.393, 0.6205], ["Si", 0.8174, 0.6101, 0.8631], ["O", 0.0328, 0.6174, 0.5993], ["O", 0.1927, 0.0771, 0.9669], ["O", 0.7288, 0.9134, 0.8709], ["O", 0.4323, 0.8516, 0.4127], ["Si", 0.6787, 0.8287, 0.4922], ["O", 0.7329, 0.2044, 0.754], ["O", 0.7457, 0.3566, 0.8992], ["O", 0.2039, 0.2023, 0.459], ["O", 0.6024, 0.281, 0.9516], ["O", 0.7894, 0.609, 0.7294], ["O", 0.7584, 0.5898, 0.5809], ["O", 0.3012, 0.7869, 0.495], ["O", 0.5811, 0.5023, 0.938], ["O", 0.8163, 0.071, 0.9207], ["O", 0.5322, 0.5193, 0.5918], ["O", 0.3577, 0.2989, 0.8326], ["Si", 0.984, 0.6411, 0.6443], ["Si", 0.9458, 0.1412, 0.9146], ["Si", 0.6982, 0.2464, 0.629], ["O", 0.872, 0.3958, 0.9859], ["Si", 0.2156, 0.3255, 0.6267], ["O", 0.8968, 0.196, 0.6952], ["O", 0.3622, 0.3687, 0.4251], ["O", 0.2487, 0.7849, 0.6293], ["O", 0.8988, 0.4886, 0.8649], ["Si", 0.3341, 0.1704, 0.8536], ["O", 0.6014, 0.6755, 0.6844], ["O", 0.6049, 0.7468, 0.7543], ["O", 0.6741, 0.5844, 0.8602], ["O", 0.3731, 0.887, 0.989], ["O", 0.0584, 0.7785, 0.7853], ["O", 0.535, 0.816, 0.5006], ["O", 0.0561, 0.0457, 0.9069], ["Si", 0.826, 0.7299, 0.9468], ["Si", 0.6957, 0.7152, 0.7189], ["O", 0.6691, 0.9151, 0.7976], ["O", 0.2646, 0.8433, 0.8263], ["O", 0.1392, 0.637, 0.9856], ["O", 0.5098, 0.3683, 0.5244], ["O", 0.6607, 0.5611, 0.5119], ["O", 0.2343, 0.1793, 0.8891], ["O", 0.143, 0.4033, 0.5892], ["Si", 0.2751, 0.7518, 0.5851], ["O", 0.833, 0.1892, 0.621], ["Si", 0.8532, 0.5027, 0.704], ["O", 0.5378, 0.4853, 0.4545], ["O", 0.3181, 0.9784, 0.9123], ["O", 0.8828, 0.8814, 0.4187], ["Si", 0.0273, 0.611, 0.4966], ["O", 0.6365, 0.1019, 0.9958], ["O", 0.9545, 0.7702, 0.9658], ["O", 0.2475, 0.6307, 0.7939], ["O", 0.2014, 0.96, 0.7629], ["O", 0.5014, 0.7106, 0.9599], ["O", 0.9818, 0.213, 0.9548], ["O", 0.1558, 0.9781, 0.5034], ["O", 0.2571, 0.2211, 0.6633], ["O", 0.6999, 0.3956, 0.6307], ["O", 0.438, 0.9122, 0.78], ["Si", 0.2988, 0.8907, 0.658], ["O", 0.7531, 0.1094, 0.8255], ["Si", 0.176, 0.0588, 0.4634], ["Si", 0.6056, 0.2759, 0.5482], ["O", 0.4041, 0.7766, 0.5644], ["Si", 0.4485, 0.0503, 0.9159], ["O", 0.8456, 0.6887, 0.902], ["O", 0.7097, 0.3765, 0.5566], ["O", 0.2, 0.7444, 0.7293], ["O", 0.4888, 0.5018, 0.8216], ["O", 0.6197, 0.1629, 0.5188], ["Si", 0.4228, 0.7427, 0.5175], ["Si", 0.717, 0.2296, 0.8006], ["O", 0.1195, 0.5553, 0.5289], ["Si", 0.6134, 0.3762, 0.9166], ["O", 0.0946, 0.6178, 0.674], ["O", 0.8588, 0.9904, 0.6613], ["O", 0.4034, 0.6409, 0.7283], ["Si", 0.401, 0.5223, 0.6131], ["O", 0.2917, 0.9945, 0.4436], ["O", 0.668, 0.2062, 0.6746], ["O", 0.3011, 0.0756, 0.8196], ["O", 0.033, 0.5403, 0.4543], ["O", 0.7111, 0.7487, 0.4538], ["O", 0.4179, 0.8298, 0.6778], ["O", 0.524, 0.7409, 0.826], ["Si", 0.7656, 0.9656, 0.828], ["Si", 0.2038, 0.1173, 0.6352], ["O", 0.13, 0.3955, 0.6608], ["Si", 0.1987, 0.0674, 0.9191], ["O", 0.7493, 0.7729, 0.5299], ["Si", 0.1094, 0.487, 0.6959], ["Si", 0.5344, 0.6145, 0.8487], ["O", 0.4587, 0.123, 0.8746]]}, "structure_after_r2scan": {"lattice_angstrom": [[11.106, 0.0, 0.0], [0.0, 11.106, 0.0], [0.0, 0.0, 33.933]], "sites_fractional": [["Si", 0.9877, 0.9708, 0.3991], ["Ge", 0.2557, 0.2656, 0.4076], ["Si", 0.9673, 0.4774, 0.4145], ["Ge", 0.2219, 0.73, 0.4112], ["Si", 0.4352, 0.0192, 0.4201], ["Ge", 0.7682, 0.2648, 0.4061], ["Si", 0.471, 0.4645, 0.4101], ["Ge", 0.7723, 0.7788, 0.4053], ["Si", 0.109, 0.3793, 0.3719], ["Ge", 0.3738, 0.1332, 0.366], ["Si", 0.1285, 0.8627, 0.3631], ["Ge", 0.3813, 0.6288, 0.3727], ["Si", 0.6172, 0.3725, 0.3688], ["Ge", 0.8802, 0.1237, 0.3657], ["Si", 0.6137, 0.8671, 0.3686], ["Ge", 0.88, 0.6215, 0.3705], ["Si", 0.0036, 0.2513, 0.3269], ["Ge", 0.2469, 0.0006, 0.3263], ["Si", 0.9997, 0.7434, 0.3259], ["Ge", 0.2452, 0.5024, 0.3304], ["Si", 0.5046, 0.2499, 0.3262], ["Ge", 0.7386, 0.0005, 0.3282], ["Si", 0.4999, 0.7429, 0.3268], ["Ge", 0.7447, 0.5012, 0.3285], ["Si", 0.1223, 0.125, 0.2864], ["Ge", 0.3778, 0.375, 0.2864], ["Si", 0.1223, 0.625, 0.2864], ["Ge", 0.3778, 0.875, 0.2864], ["Si", 0.6223, 0.125, 0.2864], ["Ge", 0.8778, 0.375, 0.2864], ["Si", 0.6223, 0.625, 0.2864], ["Ge", 0.8778, 0.875, 0.2864], ["Si", 0.0027, 0.0, 0.2455], ["Ge", 0.2472, 0.25, 0.2455], ["Si", 0.0027, 0.5, 0.2455], ["Ge", 0.2472, 0.75, 0.2455], ["Si", 0.5027, 0.0, 0.2455], ["Ge", 0.7472, 0.25, 0.2455], ["Si", 0.5027, 0.5, 0.2455], ["Ge", 0.7472, 0.75, 0.2455], ["Si", 0.1223, 0.375, 0.2046], ["Ge", 0.3778, 0.125, 0.2046], ["Si", 0.1223, 0.875, 0.2046], ["Ge", 0.3778, 0.625, 0.2046], ["Si", 0.6223, 0.375, 0.2046], ["Ge", 0.8778, 0.125, 0.2046], ["Si", 0.6223, 0.875, 0.2046], ["Ge", 0.8778, 0.625, 0.2046], ["Si", 0.0027, 0.25, 0.1636], ["Ge", 0.2472, 0.0, 0.1636], ["Si", 0.0027, 0.75, 0.1636], ["Ge", 0.2472, 0.5, 0.1636], ["Si", 0.5027, 0.25, 0.1636], ["Ge", 0.7472, 0.0, 0.1636], ["Si", 0.5027, 0.75, 0.1636], ["Ge", 0.7472, 0.5, 0.1636], ["Si", 0.1223, 0.125, 0.1227], ["Ge", 0.3778, 0.375, 0.1227], ["Si", 0.1223, 0.625, 0.1227], ["Ge", 0.3778, 0.875, 0.1227], ["Si", 0.6223, 0.125, 0.1227], ["Ge", 0.8778, 0.375, 0.1227], ["Si", 0.6223, 0.625, 0.1227], ["Ge", 0.8778, 0.875, 0.1227], ["Si", 0.0014, 0.0035, 0.0818], ["Ge", 0.247, 0.2522, 0.0793], ["Si", 0.0126, 0.4929, 0.0826], ["Ge", 0.2412, 0.7543, 0.0832], ["Si", 0.5018, 0.0015, 0.082], ["Ge", 0.7362, 0.2599, 0.0806], ["Si", 0.5052, 0.4994, 0.081], ["Ge", 0.7493, 0.7453, 0.0833], ["Si", 0.1237, 0.3748, 0.034], ["Ge", 0.3883, 0.1354, 0.0398], ["Si", 0.1166, 0.8764, 0.0408], ["Ge", 0.3787, 0.6343, 0.0447], ["Si", 0.6075, 0.3747, 0.0343], ["Ge", 0.8867, 0.1426, 0.0423], ["Si", 0.612, 0.8567, 0.0426], ["Ge", 0.8937, 0.627, 0.047], ["Si", 0.9609, 0.2891, 0.9953], ["Ge", 0.2606, 0.9946, 0.006], ["Si", 0.0249, 0.7253, 0.0023], ["Ge", 0.2459, 0.5321, 0.9995], ["Si", 0.5184, 0.1899, 0.9837], ["Ge", 0.7313, 0.0129, 0.0188], ["Si", 0.4588, 0.7772, 0.9995], ["Ge", 0.7663, 0.5056, 0.0074], ["Si", 0.4499, 0.5848, 0.935], ["Si", 0.2783, 0.9482, 0.7943], ["O", 0.864, 0.5639, 0.6571], ["O", 0.5704, 0.2732, 0.8093], ["O", 0.7476, 0.6218, 0.9701], ["O", 0.2114, 0.5154, 0.7222], ["O", 0.7626, 0.4004, 0.7078], ["Si", 0.1413, 0.7354, 0.8105], ["O", 0.5875, 0.2301, 0.5924], ["O", 0.0504, 0.7581, 0.4893], ["O", 0.1993, 0.9511, 0.6854], ["O", 0.7656, 0.8419, 0.7039], ["Si", 0.6348, 0.1085, 0.4763], ["O", 0.4211, 0.1265, 0.9527], ["O", 0.718, 0.1935, 0.4497], ["Si", 0.1299, 0.891, 0.7223], ["Si", 0.5295, 0.827, 0.791], ["O", 0.9304, 0.7871, 0.6474], ["O", 0.5681, 0.9795, 0.9186], ["Si", 0.6614, 0.4862, 0.5904], ["Si", 0.5278, 0.5018, 0.4992], ["Si", 0.7549, 0.6418, 0.5339], ["O", 0.8243, 0.6742, 0.8223], ["O", 0.4214, 0.5969, 0.5102], ["O", 0.0441, 0.1, 0.6404], ["Si", 0.9056, 0.1303, 0.651], ["Si", 0.1621, 0.8348, 0.5073], ["O", 0.1613, 0.8125, 0.5547], ["O", 0.868, 0.9007, 0.8112], ["O", 0.433, 0.6179, 0.8886], ["O", 0.1824, 0.2182, 0.5937], ["Si", 0.7563, 0.2558, 0.7077], ["Si", 0.8841, 0.883, 0.6801], ["Si", 0.1165, 0.5474, 0.5744], ["O", 0.9228, 0.2388, 0.8808], ["O", 0.8656, 0.3794, 0.4266], ["O", 0.264, 0.606, 0.5844], ["O", 0.7947, 0.3279, 0.8207], ["Si", 0.931, 0.7698, 0.8155], ["O", 0.3979, 0.6217, 0.6483], ["Si", 0.7133, 0.9643, 0.917], ["O", 0.989, 0.9064, 0.7126], ["O", 0.8823, 0.6053, 0.5151], ["O", 0.3296, 0.5234, 0.954], ["O", 0.0676, 0.0392, 0.4322], ["Si", 0.8338, 0.3466, 0.8664], ["Si", 0.2539, 0.6418, 0.7406], ["O", 0.0412, 0.7265, 0.8466], ["O", 0.5025, 0.0902, 0.4556], ["O", 0.6918, 0.9754, 0.4818], ["O", 0.2849, 0.0161, 0.6221], ["O", 0.5009, 0.3513, 0.8817], ["O", 0.9775, 0.4892, 0.7196], ["Si", 0.4748, 0.3516, 0.8347], ["Si", 0.4466, 0.7084, 0.6832], ["O", 0.7401, 0.8556, 0.9479], ["O", 0.3316, 0.4064, 0.6214], ["Si", 0.7964, 0.6048, 0.8635], ["O", 0.0143, 0.6326, 0.5946], ["O", 0.1832, 0.0672, 0.9662], ["O", 0.7483, 0.9255, 0.8732], ["O", 0.5177, 0.9089, 0.4037], ["Si", 0.6663, 0.8342, 0.4887], ["O", 0.7222, 0.2153, 0.7522], ["O", 0.726, 0.3459, 0.8982], ["O", 0.2304, 0.1878, 0.4543], ["O", 0.5869, 0.2734, 0.9517], ["O", 0.7756, 0.6211, 0.7279], ["O", 0.741, 0.6047, 0.5803], ["O", 0.2891, 0.7794, 0.4917], ["O", 0.5647, 0.495, 0.9378], ["O", 0.8065, 0.0759, 0.9269], ["O", 0.5162, 0.5252, 0.5895], ["O", 0.343, 0.291, 0.8314], ["Si", 0.972, 0.6504, 0.6405], ["Si", 0.9361, 0.1409, 0.9165], ["Si", 0.6857, 0.2617, 0.628], ["O", 0.8666, 0.3951, 0.9851], ["Si", 0.1998, 0.3345, 0.6262], ["O", 0.8848, 0.1997, 0.6934], ["O", 0.3591, 0.379, 0.4226], ["O", 0.2407, 0.7947, 0.626], ["O", 0.8799, 0.4852, 0.8674], ["Si", 0.3184, 0.1631, 0.8525], ["O", 0.5906, 0.6936, 0.6839], ["O", 0.6033, 0.7673, 0.7553], ["O", 0.6528, 0.5788, 0.8616], ["O", 0.3664, 0.8828, 0.9876], ["O", 0.0277, 0.7622, 0.7791], ["O", 0.5217, 0.815, 0.4945], ["O", 0.0426, 0.0422, 0.9071], ["Si", 0.8137, 0.7274, 0.9461], ["Si", 0.6851, 0.7307, 0.7183], ["O", 0.6203, 0.9228, 0.8097], ["O", 0.2263, 0.8456, 0.8235], ["O", 0.1314, 0.6386, 0.9862], ["O", 0.5058, 0.372, 0.5213], ["O", 0.6508, 0.5695, 0.5109], ["O", 0.2214, 0.1726, 0.8887], ["O", 0.123, 0.4198, 0.5918], ["Si", 0.2674, 0.7602, 0.5819], ["O", 0.8206, 0.2056, 0.6193], ["Si", 0.8441, 0.5176, 0.7028], ["O", 0.5377, 0.4911, 0.4518], ["O", 0.3055, 0.9705, 0.9104], ["O", 0.8855, 0.8864, 0.419], ["Si", 0.0133, 0.6168, 0.4958], ["O", 0.6226, 0.0903, 0.9925], ["O", 0.9444, 0.7639, 0.9644], ["O", 0.2297, 0.6392, 0.7884], ["O", 0.1794, 0.9649, 0.7599], ["O", 0.4903, 0.7051, 0.9593], ["O", 0.9828, 0.2158, 0.9549], ["O", 0.1627, 0.9772, 0.4973], ["O", 0.2471, 0.2236, 0.6598], ["O", 0.6855, 0.4104, 0.63], ["O", 0.4083, 0.9, 0.7782], ["Si", 0.2908, 0.905, 0.6527], ["O", 0.7477, 0.107, 0.8209], ["Si", 0.1921, 0.0472, 0.4562], ["Si", 0.6003, 0.2852, 0.5469], ["O", 0.3962, 0.7802, 0.5605], ["Si", 0.4371, 0.0422, 0.9139], ["O", 0.8272, 0.6907, 0.9004], ["O", 0.7015, 0.388, 0.5562], ["O", 0.1805, 0.7548, 0.7231], ["O", 0.4721, 0.4918, 0.8217], ["O", 0.6247, 0.1704, 0.5193], ["Si", 0.4126, 0.7419, 0.5137], ["Si", 0.707, 0.2306, 0.7994], ["O", 0.1085, 0.5601, 0.5271], ["Si", 0.5956, 0.3682, 0.9168], ["O", 0.09, 0.6185, 0.6661], ["O", 0.843, 0.9999, 0.656], ["O", 0.3913, 0.6651, 0.7254], ["Si", 0.3868, 0.5326, 0.6117], ["O", 0.3037, 0.9691, 0.4357], ["O", 0.6565, 0.2203, 0.6735], ["O", 0.2813, 0.0722, 0.8179], ["O", 0.0183, 0.5427, 0.4545], ["O", 0.7121, 0.7505, 0.4528], ["O", 0.4117, 0.8479, 0.6723], ["O", 0.4971, 0.7259, 0.8233], ["Si", 0.7463, 0.9643, 0.8277], ["Si", 0.1888, 0.1262, 0.6306], ["O", 0.1101, 0.3882, 0.6624], ["Si", 0.1868, 0.0599, 0.9185], ["O", 0.7324, 0.785, 0.5284], ["Si", 0.099, 0.4955, 0.6927], ["Si", 0.5137, 0.6053, 0.8487], ["O", 0.4436, 0.1138, 0.8722]]}, "definitions": "The barrier for holes is the channel's valence edge less the insulator's, and that for electrons is the insulator's conduction edge less the channel's. By our own rule, the glass's valence edge passes over one filled level for every 20 anions, which in oxides usually puts it 0.2 to 0.7 eV under the highest, and with nitrogen can put it further. Its conduction edge passes over up to as many empty levels that are spread over fewer than ten atoms.", "run_times": ["r²SCAN and HSE06 on the channel's crystal in our DFT code (8 atoms): 40 s on 16 vCPUs (AMD EPYC).", "melt, quench and vibrations of the glass with PET-MAD, 6 runs (117 atoms): 2,438 to 2,602 s each on 4 vCPUs (AMD EPYC).", "r²SCAN relaxation of the glass in our DFT code, 6 runs (117 atoms): 114 to 294 s each on 16 vCPUs (AMD EPYC, Intel Xeon).", "levels of the glass in our DFT code, once with HSE06 and twice with dielectric-dependent PBE0, 6 runs (117 atoms): 205 to 374 s each on 16 vCPUs (AMD EPYC, Intel Xeon).", "melt and quench of the insulator on the channel with PET-MAD, 10 runs (239 atoms): 703 to 1,711 s each on 16 vCPUs (AMD EPYC, Intel Xeon).", "r²SCAN relaxation of the stack in our DFT code, 10 runs (239 atoms): 153 to 458 s each on 16 vCPUs (AMD EPYC, Intel Xeon)."]}